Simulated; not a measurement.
{"material": "amorphous Ti₀.₈Zr₀.₂O₁.₂₂N₀.₅₂ on 4H-SiC", "family": "amorphous insulators on GaN and silicon carbide", "design": {"channel": "4H-SiC", "host": "Ti", "guest": "Zr", "share": 0.2, "nitrogen": 0.3}, "what": "one periodic stack of amorphous Ti₀.₈Zr₀.₂O₁.₂₂N₀.₅₂ and 4H-SiC(0001), with two interfaces", "formula": "Ti29Zr7C120H24N22O51Si120", "method": "Quenched from the melt with the learned potential PET-MAD, and partly relaxed in r²SCAN with the channel's inner planes held. The barriers use this stack's line-up, HSE06 edges for the channel, and dielectric-dependent PBE0 edges for the vibrating glass. The channel is two mirrored halves, whose backs are capped with hydrogen and face each other across a gap.", "check_against_measurements": {"summary": "Barriers for holes were compared with 18 photoemission values from three groups, mostly of simple oxides on GaN. A change of insulator within one group's values was 0.63 eV off, against 1.03 eV for predicting no change, but among the metal oxides alone it was hardly better than predicting no change. Barriers for electrons failed the same check (1.6 eV off, no better than no change), and oxynitrides, the interface's own dipole and the other properties are unchecked.", "properties": {"barrier for holes": {"bar": "missed, with an error in a change of 0.63 eV, where 0.5 was allowed and predicting no change gives 1.03", "least_change_taken_as_resolved": "0.65 eV"}}, "failed": {"barrier for electrons": "an error in a change of 1.63 eV, against a bar of 0.50 and 1.60 for predicting no change"}}, "known_limit": "Against 12 measured cases on GaN and SiC, ten of this method's conduction edges were within about 0.8 eV, as often high as low. MgO's was about 3 eV too low, and that of an oxide of Al and Ti 1.5 eV too high. So a change in the barrier for electrons between insulators was no better than predicting none.", "caveats": ["By our own rule, a cell is partly crystallised if its cations' strongest Bragg peak is over half a perfect crystal's. Glassy ones have 0.15 to 0.4 of it, and some lie between.", "The hybrid's gaps of these glasses can miss those of real films by about 2 eV either way. Silica's is 9.9 eV against a measured 8.9 (Afanas'ev and Stesmans, 2000), and MgO's barriers on GaN are 2.3 eV for holes and 0.1 for electrons, against a measured 1.2 and 2.8 (Supardan and colleagues, 2019)."], "quench_ps": 13.8, "partly_crystallised": false, "strongest_bragg_peak_of_the_cations": 0.27, "barriers_ev": {"electrons": -0.787, "holes": 0.914}, "r2scan_gap_at_one_k_point_ev": 1.746, "largest_force_left_ev_angstrom": 0.099, "structure_from_learned_potential": {"lattice_angstrom": [[9.228, 5.328, 0.0], [-9.228, 5.328, 0.0], [0.0, 0.0, 43.244]], "sites_fractional": [["Si", 0.999, 0.5014, 0.6349], ["Si", 0.1649, 0.8343, 0.6345], ["Si", 0.0036, 0.0035, 0.6341], ["Si", 0.1684, 0.3376, 0.6352], ["Si", 0.3312, 0.6659, 0.6343], ["Si", 0.3356, 0.1709, 0.6349], ["Si", 0.4963, 0.4991, 0.6316], ["Si", 0.6692, 0.8331, 0.632], ["Si", 0.5058, 0.9977, 0.636], ["Si", 0.6657, 0.3314, 0.6332], ["Si", 0.8334, 0.6667, 0.6333], ["Si", 0.8341, 0.1647, 0.6341], ["C", 0.1655, 0.6682, 0.6199], ["C", 0.3363, 0.0012, 0.6219], ["C", 0.1693, 0.1705, 0.6196], ["C", 0.3307, 0.5011, 0.6185], ["C", 0.4994, 0.8312, 0.6195], ["C", 0.5001, 0.3329, 0.6189], ["C", 0.6671, 0.6653, 0.6184], ["C", 0.8365, 0.0009, 0.6188], ["C", 0.6673, 0.1648, 0.6194], ["C", 0.8332, 0.5, 0.6194], ["C", 0.9999, 0.8348, 0.6194], ["C", 0.0002, 0.3345, 0.6202], ["Si", 0.1663, 0.6669, 0.5759], ["Si", 0.3341, 0.0003, 0.5766], ["Si", 0.1672, 0.1677, 0.5759], ["Si", 0.3322, 0.5001, 0.5753], ["Si", 0.4994, 0.833, 0.5758], ["Si", 0.4996, 0.3327, 0.5754], ["Si", 0.6669, 0.6664, 0.5751], ["Si", 0.8343, 0.0006, 0.5754], ["Si", 0.6666, 0.1659, 0.5758], ["Si", 0.8335, 0.5, 0.5756], ["Si", 0.9999, 0.8336, 0.5756], ["Si", 0.0001, 0.3336, 0.5761], ["C", 0.1667, 0.5, 0.5611], ["C", 0.3333, 0.8333, 0.5611], ["C", 0.1667, 1.0, 0.5611], ["C", 0.3333, 0.3333, 0.5611], ["C", 0.5, 0.6667, 0.5611], ["C", 0.5, 0.1667, 0.5611], ["C", 0.6667, 0.5, 0.5611], ["C", 0.8333, 0.8333, 0.5611], ["C", 0.6667, 1.0, 0.5611], ["C", 0.8333, 0.3333, 0.5611], ["C", 0.0, 0.6667, 0.5611], ["C", 0.0, 0.1667, 0.5611], ["Si", 0.1667, 0.5, 0.5173], ["Si", 0.3333, 0.8333, 0.5173], ["Si", 0.1667, 1.0, 0.5173], ["Si", 0.3333, 0.3333, 0.5173], ["Si", 0.5, 0.6667, 0.5173], ["Si", 0.5, 0.1667, 0.5173], ["Si", 0.6667, 0.5, 0.5173], ["Si", 0.8333, 0.8333, 0.5173], ["Si", 0.6667, 1.0, 0.5173], ["Si", 0.8333, 0.3333, 0.5173], ["Si", 0.0, 0.6667, 0.5173], ["Si", 0.0, 0.1667, 0.5173], ["C", 0.1667, 0.6667, 0.5027], ["C", 0.3333, 0.0, 0.5027], ["C", 0.1667, 0.1667, 0.5027], ["C", 0.3333, 0.5, 0.5027], ["C", 0.5, 0.8333, 0.5027], ["C", 0.5, 0.3333, 0.5027], ["C", 0.6667, 0.6667, 0.5027], ["C", 0.8333, 0.0, 0.5027], ["C", 0.6667, 0.1667, 0.5027], ["C", 0.8333, 0.5, 0.5027], ["C", 0.0, 0.8333, 0.5027], ["C", 0.0, 0.3333, 0.5027], ["Si", 0.1667, 0.6667, 0.459], ["Si", 0.3333, 0.0, 0.459], ["Si", 0.1667, 0.1667, 0.459], ["Si", 0.3333, 0.5, 0.459], ["Si", 0.5, 0.8333, 0.459], ["Si", 0.5, 0.3333, 0.459], ["Si", 0.6667, 0.6667, 0.459], ["Si", 0.8333, 0.0, 0.459], ["Si", 0.6667, 0.1667, 0.459], ["Si", 0.8333, 0.5, 0.459], ["Si", 0.0, 0.8333, 0.459], ["Si", 0.0, 0.3333, 0.459], ["C", 1.0, 0.5, 0.4446], ["C", 0.1667, 0.8333, 0.4446], ["C", 0.0, 0.0, 0.4446], ["C", 0.1667, 0.3333, 0.4446], ["C", 0.3333, 0.6667, 0.4446], ["C", 0.3333, 0.1667, 0.4446], ["C", 0.5, 0.5, 0.4446], ["C", 0.6667, 0.8333, 0.4446], ["C", 0.5, 1.0, 0.4446], ["C", 0.6667, 0.3333, 0.4446], ["C", 0.8333, 0.6667, 0.4446], ["C", 0.8333, 0.1667, 0.4446], ["Si", 1.0, 0.5, 0.4008], ["Si", 0.1667, 0.8333, 0.4008], ["Si", 0.0, 0.0, 0.4008], ["Si", 0.1667, 0.3333, 0.4008], ["Si", 0.3333, 0.6667, 0.4008], ["Si", 0.3333, 0.1667, 0.4008], ["Si", 0.5, 0.5, 0.4008], ["Si", 0.6667, 0.8333, 0.4008], ["Si", 0.5, 1.0, 0.4008], ["Si", 0.6667, 0.3333, 0.4008], ["Si", 0.8333, 0.6667, 0.4008], ["Si", 0.8333, 0.1667, 0.4008], ["C", 0.1667, 0.6667, 0.3862], ["C", 0.3333, 0.0, 0.3862], ["C", 0.1667, 0.1667, 0.3862], ["C", 0.3333, 0.5, 0.3862], ["C", 0.5, 0.8333, 0.3862], ["C", 0.5, 0.3333, 0.3862], ["C", 0.6667, 0.6667, 0.3862], ["C", 0.8333, 0.0, 0.3862], ["C", 0.6667, 0.1667, 0.3862], ["C", 0.8333, 0.5, 0.3862], ["C", 0.0, 0.8333, 0.3862], ["C", 0.0, 0.3333, 0.3862], ["H", 0.1667, 0.6667, 0.3615], ["H", 0.3333, 0.0, 0.3615], ["H", 0.1667, 0.1667, 0.3615], ["H", 0.3333, 0.5, 0.3615], ["H", 0.5, 0.8333, 0.3615], ["H", 0.5, 0.3333, 0.3615], ["H", 0.6667, 0.6667, 0.3615], ["H", 0.8333, 0.0, 0.3615], ["H", 0.6667, 0.1667, 0.3615], ["H", 0.8333, 0.5, 0.3615], ["H", 0.0, 0.8333, 0.3615], ["H", 0.0, 0.3333, 0.3615], ["Si", 0.0018, 0.5069, 0.9994], ["Si", 0.165, 0.8346, 0.9993], ["Si", 0.9997, 0.0042, 0.0002], ["Si", 0.1679, 0.3356, 0.0011], ["Si", 0.332, 0.6664, 0.0009], ["Si", 0.3327, 0.1689, 0.9998], ["Si", 0.5006, 0.4999, 0.9997], ["Si", 0.6671, 0.8351, 0.0001], ["Si", 0.5004, 0.0021, 0.9977], ["Si", 0.6675, 0.3345, 0.0006], ["Si", 0.8312, 0.6686, 0.9981], ["Si", 0.8351, 0.1689, 0.0014], ["C", 0.1671, 0.6702, 0.015], ["C", 0.3339, 0.0019, 0.0133], ["C", 0.1666, 0.1685, 0.015], ["C", 0.3345, 0.5003, 0.015], ["C", 0.4997, 0.8357, 0.0135], ["C", 0.4998, 0.3328, 0.0147], ["C", 0.6661, 0.6674, 0.0142], ["C", 0.8337, 0.0016, 0.0152], ["C", 0.6664, 0.1669, 0.0139], ["C", 0.8339, 0.5032, 0.014], ["C", 0.9976, 0.8351, 0.0138], ["C", 0.0018, 0.3384, 0.0144], ["Si", 0.1665, 0.6674, 0.0582], ["Si", 0.3337, 0.0003, 0.0575], ["Si", 0.1667, 0.1668, 0.0584], ["Si", 0.3337, 0.4999, 0.0584], ["Si", 0.4999, 0.8341, 0.0577], ["Si", 0.4998, 0.3331, 0.0582], ["Si", 0.6668, 0.6667, 0.0578], ["Si", 0.8335, 0.9999, 0.0585], ["Si", 0.6661, 0.1663, 0.058], ["Si", 0.8337, 0.501, 0.0578], ["Si", 0.9992, 0.8333, 0.0577], ["Si", 0.0005, 0.3347, 0.0582], ["C", 0.1667, 0.5, 0.0727], ["C", 0.3333, 0.8333, 0.0727], ["C", 0.1667, 1.0, 0.0727], ["C", 0.3333, 0.3333, 0.0727], ["C", 0.5, 0.6667, 0.0727], ["C", 0.5, 0.1667, 0.0727], ["C", 0.6667, 0.5, 0.0727], ["C", 0.8333, 0.8333, 0.0727], ["C", 0.6667, 1.0, 0.0727], ["C", 0.8333, 0.3333, 0.0727], ["C", 0.0, 0.6667, 0.0727], ["C", 0.0, 0.1667, 0.0727], ["Si", 0.1667, 0.5, 0.1164], ["Si", 0.3333, 0.8333, 0.1164], ["Si", 0.1667, 1.0, 0.1164], ["Si", 0.3333, 0.3333, 0.1164], ["Si", 0.5, 0.6667, 0.1164], ["Si", 0.5, 0.1667, 0.1164], ["Si", 0.6667, 0.5, 0.1164], ["Si", 0.8333, 0.8333, 0.1164], ["Si", 0.6667, 1.0, 0.1164], ["Si", 0.8333, 0.3333, 0.1164], ["Si", 0.0, 0.6667, 0.1164], ["Si", 0.0, 0.1667, 0.1164], ["C", 0.1667, 0.6667, 0.131], ["C", 0.3333, 0.0, 0.131], ["C", 0.1667, 0.1667, 0.131], ["C", 0.3333, 0.5, 0.131], ["C", 0.5, 0.8333, 0.131], ["C", 0.5, 0.3333, 0.131], ["C", 0.6667, 0.6667, 0.131], ["C", 0.8333, 0.0, 0.131], ["C", 0.6667, 0.1667, 0.131], ["C", 0.8333, 0.5, 0.131], ["C", 0.0, 0.8333, 0.131], ["C", 0.0, 0.3333, 0.131], ["Si", 0.1667, 0.6667, 0.1747], ["Si", 0.3333, 0.0, 0.1747], ["Si", 0.1667, 0.1667, 0.1747], ["Si", 0.3333, 0.5, 0.1747], ["Si", 0.5, 0.8333, 0.1747], ["Si", 0.5, 0.3333, 0.1747], ["Si", 0.6667, 0.6667, 0.1747], ["Si", 0.8333, 0.0, 0.1747], ["Si", 0.6667, 0.1667, 0.1747], ["Si", 0.8333, 0.5, 0.1747], ["Si", 0.0, 0.8333, 0.1747], ["Si", 0.0, 0.3333, 0.1747], ["C", 1.0, 0.5, 0.1891], ["C", 0.1667, 0.8333, 0.1891], ["C", 0.0, 0.0, 0.1891], ["C", 0.1667, 0.3333, 0.1891], ["C", 0.3333, 0.6667, 0.1891], ["C", 0.3333, 0.1667, 0.1891], ["C", 0.5, 0.5, 0.1891], ["C", 0.6667, 0.8333, 0.1891], ["C", 0.5, 1.0, 0.1891], ["C", 0.6667, 0.3333, 0.1891], ["C", 0.8333, 0.6667, 0.1891], ["C", 0.8333, 0.1667, 0.1891], ["Si", 1.0, 0.5, 0.2329], ["Si", 0.1667, 0.8333, 0.2329], ["Si", 0.0, 0.0, 0.2329], ["Si", 0.1667, 0.3333, 0.2329], ["Si", 0.3333, 0.6667, 0.2329], ["Si", 0.3333, 0.1667, 0.2329], ["Si", 0.5, 0.5, 0.2329], ["Si", 0.6667, 0.8333, 0.2329], ["Si", 0.5, 1.0, 0.2329], ["Si", 0.6667, 0.3333, 0.2329], ["Si", 0.8333, 0.6667, 0.2329], ["Si", 0.8333, 0.1667, 0.2329], ["C", 0.1667, 0.6667, 0.2475], ["C", 0.3333, 0.0, 0.2475], ["C", 0.1667, 0.1667, 0.2475], ["C", 0.3333, 0.5, 0.2475], ["C", 0.5, 0.8333, 0.2475], ["C", 0.5, 0.3333, 0.2475], ["C", 0.6667, 0.6667, 0.2475], ["C", 0.8333, 0.0, 0.2475], ["C", 0.6667, 0.1667, 0.2475], ["C", 0.8333, 0.5, 0.2475], ["C", 0.0, 0.8333, 0.2475], ["C", 0.0, 0.3333, 0.2475], ["H", 0.1667, 0.6667, 0.2722], ["H", 0.3333, 0.0, 0.2722], ["H", 0.1667, 0.1667, 0.2722], ["H", 0.3333, 0.5, 0.2722], ["H", 0.5, 0.8333, 0.2722], ["H", 0.5, 0.3333, 0.2722], ["H", 0.6667, 0.6667, 0.2722], ["H", 0.8333, 0.0, 0.2722], ["H", 0.6667, 0.1667, 0.2722], ["H", 0.8333, 0.5, 0.2722], ["H", 0.0, 0.8333, 0.2722], ["H", 0.0, 0.3333, 0.2722], ["O", 0.2594, 0.923, 0.844], ["Zr", 0.6479, 0.6483, 0.6952], ["Zr", 0.8002, 0.8436, 0.9281], ["Ti", 0.5017, 0.0256, 0.9168], ["Ti", 0.9988, 0.6768, 0.7027], ["Ti", 0.234, 0.4751, 0.8484], ["O", 0.0046, 0.0228, 0.9616], ["Ti", 0.4653, 0.6098, 0.7531], ["N", 0.15, 0.8418, 0.9602], ["O", 0.0901, 0.1887, 0.7719], ["O", 0.1969, 0.4014, 0.8089], ["Ti", 0.1747, 0.5278, 0.6999], ["Zr", 0.5205, 0.7463, 0.8651], ["O", 0.8489, 0.169, 0.9638], ["N", 0.4243, 0.5257, 0.856], ["N", 0.8349, 0.1536, 0.6744], ["O", 0.813, 0.1224, 0.843], ["N", 0.941, 0.3325, 0.785], ["N", 0.9847, 0.3116, 0.7267], ["O", 0.1671, 0.3335, 0.9622], ["Ti", 0.2517, 0.8019, 0.8797], ["N", 0.4993, 0.4808, 0.9604], ["N", 0.0315, 0.8531, 0.7267], ["O", 0.3655, 0.916, 0.7775], ["O", 0.3261, 0.9993, 0.7268], ["N", 0.1371, 0.6686, 0.7267], ["O", 0.5735, 0.7618, 0.7274], ["O", 0.4565, 0.8539, 0.8971], ["O", 0.0536, 0.733, 0.8788], ["O", 0.333, 0.18, 0.6733], ["Ti", 0.0976, 0.8933, 0.8218], ["N", 0.859, 0.021, 0.7285], ["O", 0.6856, 0.5351, 0.846], ["Ti", 0.9517, 0.4994, 0.8034], ["O", 0.6788, 0.8425, 0.9628], ["N", 0.9962, 0.5061, 0.6754], ["Ti", 0.8301, 0.1512, 0.7577], ["O", 0.6612, 0.1667, 0.8973], ["N", 0.4831, 0.4946, 0.6708], ["O", 0.1986, 0.171, 0.9074], ["O", 0.6586, 0.7353, 0.8958], ["O", 0.2962, 0.4774, 0.9133], ["O", 0.8546, 0.0268, 0.7907], ["Ti", 0.1862, 0.0105, 0.7006], ["Zr", 0.6485, 0.4466, 0.7577], ["Ti", 0.8729, 0.5863, 0.865], ["O", 0.0146, 0.5244, 0.9616], ["N", 0.911, 0.4496, 0.8474], ["Zr", 0.865, 0.2799, 0.8786], ["O", 0.9973, 0.8605, 0.9162], ["O", 0.811, 0.5039, 0.7242], ["N", 0.8239, 0.5216, 0.9063], ["O", 0.8304, 0.6666, 0.6719], ["O", 0.5313, 0.9891, 0.6735], ["O", 0.5099, 0.3851, 0.9077], ["Ti", 0.6869, 0.9868, 0.8158], ["O", 0.8239, 0.7834, 0.7734], ["O", 0.0224, 0.0188, 0.672], ["Ti", 0.1798, 0.5243, 0.9362], ["O", 0.5176, 0.2378, 0.7653], ["Zr", 0.0239, 0.1819, 0.8206], ["Ti", 0.9954, 0.6822, 0.9284], ["N", 0.8219, 0.6618, 0.9575], ["Ti", 0.7372, 0.6808, 0.8094], ["Ti", 0.122, 0.3682, 0.7637], ["Zr", 0.8185, 0.3331, 0.6997], ["Ti", 0.9608, 0.9528, 0.7566], ["Ti", 0.3198, 0.7659, 0.8086], ["O", 0.6463, 0.07, 0.7819], ["O", 0.4009, 0.2401, 0.8524], ["Ti", 0.6727, 0.9685, 0.6965], ["O", 0.9154, 0.7431, 0.8313], ["N", 0.3129, 0.9967, 0.9036], ["Ti", 0.1777, 0.9968, 0.9367], ["O", 0.3172, 0.6457, 0.9637], ["O", 0.6799, 0.8027, 0.8287], ["O", 0.505, 0.0106, 0.9596], ["O", 0.9992, 0.3434, 0.9164], ["O", 0.8671, 0.0478, 0.9095], ["N", 0.6784, 0.8355, 0.6713], ["N", 0.1737, 0.3511, 0.6758], ["Ti", 0.1746, 0.8217, 0.7556], ["O", 0.6743, 0.1394, 0.7278], ["O", 0.67, 0.3396, 0.9626], ["Ti", 0.982, 0.1808, 0.9367], ["Ti", 0.0012, 0.1681, 0.6995], ["O", 0.1782, 0.1653, 0.7185], ["Ti", 0.2462, 0.0983, 0.8719], ["Ti", 0.5145, 0.4242, 0.8655], ["O", 0.3167, 0.1708, 0.9616], ["Ti", 0.3426, 0.3613, 0.7003], ["O", 0.5715, 0.5558, 0.7855], ["O", 0.0688, 0.3046, 0.8611], ["O", 0.6692, 0.3238, 0.6707], ["O", 0.1192, 0.9512, 0.7811], ["O", 0.3109, 0.6547, 0.6722], ["O", 0.8001, 0.5225, 0.7917], ["Ti", 0.496, 0.0716, 0.753], ["O", 0.3942, 0.678, 0.7863], ["N", 0.2791, 0.4835, 0.7331], ["N", 0.122, 0.6916, 0.794], ["N", 0.2789, 0.6696, 0.8515], ["Ti", 0.6745, 0.4784, 0.9381], ["N", 0.5206, 0.4844, 0.7282], ["O", 0.508, 0.8996, 0.8331], ["Ti", 0.3516, 0.3595, 0.934], ["N", 0.0967, 0.0523, 0.8411], ["O", 0.1701, 0.6641, 0.9147], ["O", 0.1479, 0.8379, 0.6728]]}, "structure_after_r2scan": {"lattice_angstrom": [[9.228, 5.328, 0.0], [-9.228, 5.328, 0.0], [0.0, 0.0, 43.244]], "sites_fractional": [["Si", 0.9983, 0.4983, 0.6348], ["Si", 0.164, 0.8316, 0.6344], ["Si", 0.0032, 0.0005, 0.6339], ["Si", 0.1675, 0.3344, 0.6351], ["Si", 0.3302, 0.6631, 0.6341], ["Si", 0.3351, 0.168, 0.6346], ["Si", 0.4958, 0.4965, 0.6316], ["Si", 0.6679, 0.8299, 0.6319], ["Si", 0.505, 0.9954, 0.6355], ["Si", 0.6658, 0.329, 0.6332], ["Si", 0.8323, 0.6641, 0.6333], ["Si", 0.8333, 0.1615, 0.6341], ["C", 0.1649, 0.6659, 0.62], ["C", 0.3355, 0.9985, 0.6218], ["C", 0.1687, 0.1678, 0.6196], ["C", 0.3303, 0.4988, 0.6185], ["C", 0.4983, 0.8287, 0.6194], ["C", 0.5002, 0.3307, 0.619], ["C", 0.6663, 0.6629, 0.6184], ["C", 0.8356, 0.9981, 0.6188], ["C", 0.6668, 0.1626, 0.6193], ["C", 0.8328, 0.498, 0.6194], ["C", 0.9992, 0.8322, 0.6194], ["C", 0.9993, 0.3318, 0.6203], ["Si", 0.166, 0.6664, 0.5759], ["Si", 0.334, 0.9998, 0.5765], ["Si", 0.1671, 0.1673, 0.5759], ["Si", 0.3321, 0.4996, 0.5753], ["Si", 0.4992, 0.8323, 0.5757], ["Si", 0.4998, 0.3324, 0.5754], ["Si", 0.6667, 0.6659, 0.5751], ["Si", 0.8341, 0.0, 0.5754], ["Si", 0.6666, 0.1655, 0.5758], ["Si", 0.8335, 0.4997, 0.5757], ["Si", 0.9997, 0.8332, 0.5757], ["Si", 0.9999, 0.333, 0.5761], ["C", 0.1667, 0.5, 0.5611], ["C", 0.3333, 0.8333, 0.5611], ["C", 0.1667, 1.0, 0.5611], ["C", 0.3333, 0.3333, 0.5611], ["C", 0.5, 0.6667, 0.5611], ["C", 0.5, 0.1667, 0.5611], ["C", 0.6667, 0.5, 0.5611], ["C", 0.8333, 0.8333, 0.5611], ["C", 0.6667, 1.0, 0.5611], ["C", 0.8333, 0.3333, 0.5611], ["C", 0.0, 0.6667, 0.5611], ["C", 0.0, 0.1667, 0.5611], ["Si", 0.1667, 0.5, 0.5173], ["Si", 0.3333, 0.8333, 0.5173], ["Si", 0.1667, 1.0, 0.5173], ["Si", 0.3333, 0.3333, 0.5173], ["Si", 0.5, 0.6667, 0.5173], ["Si", 0.5, 0.1667, 0.5173], ["Si", 0.6667, 0.5, 0.5173], ["Si", 0.8333, 0.8333, 0.5173], ["Si", 0.6667, 1.0, 0.5173], ["Si", 0.8333, 0.3333, 0.5173], ["Si", 0.0, 0.6667, 0.5173], ["Si", 0.0, 0.1667, 0.5173], ["C", 0.1667, 0.6667, 0.5027], ["C", 0.3333, 0.0, 0.5027], ["C", 0.1667, 0.1667, 0.5027], ["C", 0.3333, 0.5, 0.5027], ["C", 0.5, 0.8333, 0.5027], ["C", 0.5, 0.3333, 0.5027], ["C", 0.6667, 0.6667, 0.5027], ["C", 0.8333, 0.0, 0.5027], ["C", 0.6667, 0.1667, 0.5027], ["C", 0.8333, 0.5, 0.5027], ["C", 0.0, 0.8333, 0.5027], ["C", 0.0, 0.3333, 0.5027], ["Si", 0.1667, 0.6667, 0.459], ["Si", 0.3333, 0.0, 0.459], ["Si", 0.1667, 0.1667, 0.459], ["Si", 0.3333, 0.5, 0.459], ["Si", 0.5, 0.8333, 0.459], ["Si", 0.5, 0.3333, 0.459], ["Si", 0.6667, 0.6667, 0.459], ["Si", 0.8333, 0.0, 0.459], ["Si", 0.6667, 0.1667, 0.459], ["Si", 0.8333, 0.5, 0.459], ["Si", 0.0, 0.8333, 0.459], ["Si", 0.0, 0.3333, 0.459], ["C", 1.0, 0.5, 0.4446], ["C", 0.1667, 0.8333, 0.4446], ["C", 0.0, 0.0, 0.4446], ["C", 0.1667, 0.3333, 0.4446], ["C", 0.3333, 0.6667, 0.4446], ["C", 0.3333, 0.1667, 0.4446], ["C", 0.5, 0.5, 0.4446], ["C", 0.6667, 0.8333, 0.4446], ["C", 0.5, 1.0, 0.4446], ["C", 0.6667, 0.3333, 0.4446], ["C", 0.8333, 0.6667, 0.4446], ["C", 0.8333, 0.1667, 0.4446], ["Si", 1.0, 0.5, 0.4008], ["Si", 0.1667, 0.8333, 0.4008], ["Si", 0.0, 0.0, 0.4008], ["Si", 0.1667, 0.3333, 0.4008], ["Si", 0.3333, 0.6667, 0.4008], ["Si", 0.3333, 0.1667, 0.4008], ["Si", 0.5, 0.5, 0.4008], ["Si", 0.6667, 0.8333, 0.4008], ["Si", 0.5, 1.0, 0.4008], ["Si", 0.6667, 0.3333, 0.4008], ["Si", 0.8333, 0.6667, 0.4008], ["Si", 0.8333, 0.1667, 0.4008], ["C", 0.1667, 0.6667, 0.3862], ["C", 0.3333, 0.0, 0.3862], ["C", 0.1667, 0.1667, 0.3862], ["C", 0.3333, 0.5, 0.3862], ["C", 0.5, 0.8333, 0.3862], ["C", 0.5, 0.3333, 0.3862], ["C", 0.6667, 0.6667, 0.3862], ["C", 0.8333, 0.0, 0.3862], ["C", 0.6667, 0.1667, 0.3862], ["C", 0.8333, 0.5, 0.3862], ["C", 0.0, 0.8333, 0.3862], ["C", 0.0, 0.3333, 0.3862], ["H", 0.1667, 0.6667, 0.3615], ["H", 0.3333, 0.0, 0.3615], ["H", 0.1667, 0.1667, 0.3615], ["H", 0.3333, 0.5, 0.3615], ["H", 0.5, 0.8333, 0.3615], ["H", 0.5, 0.3333, 0.3615], ["H", 0.6667, 0.6667, 0.3615], ["H", 0.8333, 0.0, 0.3615], ["H", 0.6667, 0.1667, 0.3615], ["H", 0.8333, 0.5, 0.3615], ["H", 0.0, 0.8333, 0.3615], ["H", 0.0, 0.3333, 0.3615], ["Si", 0.001, 0.506, 0.9998], ["Si", 0.1654, 0.8348, 0.0002], ["Si", 0.9996, 0.0033, 0.0003], ["Si", 0.1675, 0.3355, 0.001], ["Si", 0.3306, 0.6663, 0.0001], ["Si", 0.3323, 0.1688, 0.9999], ["Si", 0.5005, 0.5004, 1.0], ["Si", 0.6675, 0.8351, 0.9996], ["Si", 0.4997, 0.0018, 0.9972], ["Si", 0.6672, 0.3346, 0.0003], ["Si", 0.8302, 0.6676, 0.9995], ["Si", 0.8354, 0.1683, 0.0009], ["C", 0.1668, 0.6694, 0.0151], ["C", 0.3345, 0.0024, 0.0134], ["C", 0.1663, 0.1684, 0.0148], ["C", 0.3339, 0.5011, 0.0146], ["C", 0.4994, 0.8351, 0.0127], ["C", 0.4999, 0.3329, 0.0146], ["C", 0.6654, 0.668, 0.0145], ["C", 0.8334, 0.0013, 0.015], ["C", 0.6666, 0.1668, 0.0133], ["C", 0.8333, 0.502, 0.0143], ["C", 0.9977, 0.835, 0.0142], ["C", 0.0013, 0.3379, 0.0142], ["Si", 0.1666, 0.6672, 0.0583], ["Si", 0.334, 0.0004, 0.0576], ["Si", 0.1665, 0.1668, 0.0584], ["Si", 0.3336, 0.5001, 0.0582], ["Si", 0.4997, 0.8338, 0.0574], ["Si", 0.4998, 0.3329, 0.0581], ["Si", 0.6664, 0.6667, 0.058], ["Si", 0.8334, 0.9998, 0.0583], ["Si", 0.6661, 0.1662, 0.0577], ["Si", 0.8335, 0.5006, 0.058], ["Si", 0.9991, 0.8334, 0.058], ["Si", 0.0004, 0.3345, 0.0581], ["C", 0.1667, 0.5, 0.0727], ["C", 0.3333, 0.8333, 0.0727], ["C", 0.1667, 1.0, 0.0727], ["C", 0.3333, 0.3333, 0.0727], ["C", 0.5, 0.6667, 0.0727], ["C", 0.5, 0.1667, 0.0727], ["C", 0.6667, 0.5, 0.0727], ["C", 0.8333, 0.8333, 0.0727], ["C", 0.6667, 1.0, 0.0727], ["C", 0.8333, 0.3333, 0.0727], ["C", 0.0, 0.6667, 0.0727], ["C", 0.0, 0.1667, 0.0727], ["Si", 0.1667, 0.5, 0.1164], ["Si", 0.3333, 0.8333, 0.1164], ["Si", 0.1667, 1.0, 0.1164], ["Si", 0.3333, 0.3333, 0.1164], ["Si", 0.5, 0.6667, 0.1164], ["Si", 0.5, 0.1667, 0.1164], ["Si", 0.6667, 0.5, 0.1164], ["Si", 0.8333, 0.8333, 0.1164], ["Si", 0.6667, 1.0, 0.1164], ["Si", 0.8333, 0.3333, 0.1164], ["Si", 0.0, 0.6667, 0.1164], ["Si", 0.0, 0.1667, 0.1164], ["C", 0.1667, 0.6667, 0.131], ["C", 0.3333, 0.0, 0.131], ["C", 0.1667, 0.1667, 0.131], ["C", 0.3333, 0.5, 0.131], ["C", 0.5, 0.8333, 0.131], ["C", 0.5, 0.3333, 0.131], ["C", 0.6667, 0.6667, 0.131], ["C", 0.8333, 0.0, 0.131], ["C", 0.6667, 0.1667, 0.131], ["C", 0.8333, 0.5, 0.131], ["C", 0.0, 0.8333, 0.131], ["C", 0.0, 0.3333, 0.131], ["Si", 0.1667, 0.6667, 0.1747], ["Si", 0.3333, 0.0, 0.1747], ["Si", 0.1667, 0.1667, 0.1747], ["Si", 0.3333, 0.5, 0.1747], ["Si", 0.5, 0.8333, 0.1747], ["Si", 0.5, 0.3333, 0.1747], ["Si", 0.6667, 0.6667, 0.1747], ["Si", 0.8333, 0.0, 0.1747], ["Si", 0.6667, 0.1667, 0.1747], ["Si", 0.8333, 0.5, 0.1747], ["Si", 0.0, 0.8333, 0.1747], ["Si", 0.0, 0.3333, 0.1747], ["C", 1.0, 0.5, 0.1891], ["C", 0.1667, 0.8333, 0.1891], ["C", 0.0, 0.0, 0.1891], ["C", 0.1667, 0.3333, 0.1891], ["C", 0.3333, 0.6667, 0.1891], ["C", 0.3333, 0.1667, 0.1891], ["C", 0.5, 0.5, 0.1891], ["C", 0.6667, 0.8333, 0.1891], ["C", 0.5, 1.0, 0.1891], ["C", 0.6667, 0.3333, 0.1891], ["C", 0.8333, 0.6667, 0.1891], ["C", 0.8333, 0.1667, 0.1891], ["Si", 1.0, 0.5, 0.2329], ["Si", 0.1667, 0.8333, 0.2329], ["Si", 0.0, 0.0, 0.2329], ["Si", 0.1667, 0.3333, 0.2329], ["Si", 0.3333, 0.6667, 0.2329], ["Si", 0.3333, 0.1667, 0.2329], ["Si", 0.5, 0.5, 0.2329], ["Si", 0.6667, 0.8333, 0.2329], ["Si", 0.5, 1.0, 0.2329], ["Si", 0.6667, 0.3333, 0.2329], ["Si", 0.8333, 0.6667, 0.2329], ["Si", 0.8333, 0.1667, 0.2329], ["C", 0.1667, 0.6667, 0.2475], ["C", 0.3333, 0.0, 0.2475], ["C", 0.1667, 0.1667, 0.2475], ["C", 0.3333, 0.5, 0.2475], ["C", 0.5, 0.8333, 0.2475], ["C", 0.5, 0.3333, 0.2475], ["C", 0.6667, 0.6667, 0.2475], ["C", 0.8333, 0.0, 0.2475], ["C", 0.6667, 0.1667, 0.2475], ["C", 0.8333, 0.5, 0.2475], ["C", 0.0, 0.8333, 0.2475], ["C", 0.0, 0.3333, 0.2475], ["H", 0.1667, 0.6667, 0.2722], ["H", 0.3333, 0.0, 0.2722], ["H", 0.1667, 0.1667, 0.2722], ["H", 0.3333, 0.5, 0.2722], ["H", 0.5, 0.8333, 0.2722], ["H", 0.5, 0.3333, 0.2722], ["H", 0.6667, 0.6667, 0.2722], ["H", 0.8333, 0.0, 0.2722], ["H", 0.6667, 0.1667, 0.2722], ["H", 0.8333, 0.5, 0.2722], ["H", 0.0, 0.8333, 0.2722], ["H", 0.0, 0.3333, 0.2722], ["O", 0.2795, 0.9035, 0.8381], ["Zr", 0.6461, 0.642, 0.6959], ["Zr", 0.8052, 0.8435, 0.9278], ["Ti", 0.4951, 0.0183, 0.9161], ["Ti", 0.9984, 0.6708, 0.7021], ["Ti", 0.2344, 0.4616, 0.8466], ["O", 0.0054, 0.017, 0.9613], ["Ti", 0.461, 0.5993, 0.7534], ["N", 0.1512, 0.8403, 0.9609], ["O", 0.0854, 0.1664, 0.7715], ["O", 0.1981, 0.383, 0.8072], ["Ti", 0.1745, 0.5208, 0.6994], ["Zr", 0.5153, 0.734, 0.8662], ["O", 0.8534, 0.1683, 0.9634], ["N", 0.4229, 0.5122, 0.8564], ["N", 0.8348, 0.1483, 0.6746], ["O", 0.8146, 0.106, 0.8423], ["N", 0.9381, 0.3064, 0.7862], ["N", 0.981, 0.299, 0.7274], ["O", 0.1683, 0.3344, 0.962], ["Ti", 0.2508, 0.7973, 0.8763], ["N", 0.5006, 0.4848, 0.9604], ["N", 0.0286, 0.8456, 0.726], ["O", 0.3571, 0.8996, 0.7768], ["O", 0.3243, 0.9903, 0.7265], ["N", 0.1331, 0.6589, 0.7264], ["O", 0.5658, 0.7525, 0.7273], ["O", 0.4495, 0.847, 0.8967], ["O", 0.0618, 0.7447, 0.8666], ["O", 0.3326, 0.1756, 0.673], ["Ti", 0.0947, 0.8687, 0.826], ["N", 0.8567, 0.0085, 0.7283], ["O", 0.6815, 0.5149, 0.8448], ["Ti", 0.9469, 0.475, 0.8036], ["O", 0.6824, 0.8409, 0.9622], ["N", 0.9951, 0.4996, 0.6755], ["Ti", 0.8265, 0.1341, 0.7574], ["O", 0.6583, 0.1564, 0.8969], ["N", 0.4825, 0.4913, 0.6709], ["O", 0.1896, 0.1731, 0.9093], ["O", 0.6594, 0.732, 0.8965], ["O", 0.2985, 0.4834, 0.9135], ["O", 0.8518, 0.0026, 0.791], ["Ti", 0.1865, 0.006, 0.7011], ["Zr", 0.6429, 0.432, 0.7578], ["Ti", 0.8721, 0.5806, 0.8634], ["O", 0.0107, 0.5245, 0.9616], ["N", 0.9054, 0.4342, 0.8484], ["Zr", 0.8639, 0.2601, 0.8776], ["O", 0.0026, 0.8525, 0.9155], ["O", 0.809, 0.4964, 0.724], ["N", 0.8246, 0.5408, 0.9059], ["O", 0.8274, 0.6617, 0.6718], ["O", 0.5317, 0.9856, 0.673], ["O", 0.5035, 0.3788, 0.9085], ["Ti", 0.6843, 0.9689, 0.8155], ["O", 0.7984, 0.7497, 0.7699], ["O", 0.0215, 0.0148, 0.672], ["Ti", 0.1754, 0.5291, 0.9343], ["O", 0.5133, 0.222, 0.7651], ["Zr", 0.0226, 0.1633, 0.8196], ["Ti", 0.9853, 0.6753, 0.9336], ["N", 0.8211, 0.6597, 0.959], ["Ti", 0.7211, 0.6606, 0.8092], ["Ti", 0.1223, 0.3476, 0.7631], ["Zr", 0.8165, 0.3269, 0.7002], ["Ti", 0.9456, 0.9229, 0.7571], ["Ti", 0.3157, 0.7545, 0.809], ["O", 0.6408, 0.0451, 0.781], ["O", 0.3934, 0.2295, 0.853], ["Ti", 0.6656, 0.9581, 0.6961], ["O", 0.8994, 0.7235, 0.8277], ["N", 0.307, 0.9944, 0.902], ["Ti", 0.1759, 0.9917, 0.9375], ["O", 0.3099, 0.6481, 0.9627], ["O", 0.671, 0.7822, 0.8289], ["O", 0.5003, 0.0085, 0.9589], ["O", 0.0006, 0.3406, 0.9153], ["O", 0.8719, 0.0472, 0.9089], ["N", 0.675, 0.8282, 0.6714], ["N", 0.1704, 0.3447, 0.6758], ["Ti", 0.1678, 0.8068, 0.7568], ["O", 0.6717, 0.1296, 0.728], ["O", 0.6706, 0.3432, 0.9621], ["Ti", 0.9876, 0.1816, 0.9364], ["Ti", 0.9959, 0.1579, 0.6989], ["O", 0.1832, 0.1632, 0.7181], ["Ti", 0.2383, 0.1007, 0.8748], ["Ti", 0.5135, 0.4113, 0.8657], ["O", 0.3161, 0.1697, 0.9615], ["Ti", 0.342, 0.3555, 0.7], ["O", 0.5569, 0.5276, 0.7862], ["O", 0.0719, 0.2903, 0.8598], ["O", 0.671, 0.32, 0.6707], ["O", 0.0925, 0.9103, 0.7834], ["O", 0.3096, 0.649, 0.6722], ["O", 0.7955, 0.493, 0.7908], ["Ti", 0.4912, 0.0564, 0.7527], ["O", 0.402, 0.6727, 0.7872], ["N", 0.2756, 0.4742, 0.7332], ["N", 0.1197, 0.6649, 0.7936], ["N", 0.2764, 0.6542, 0.8517], ["Ti", 0.6689, 0.4792, 0.9379], ["N", 0.5175, 0.4751, 0.7279], ["O", 0.512, 0.8868, 0.8345], ["Ti", 0.349, 0.3626, 0.9347], ["N", 0.0952, 0.0326, 0.8425], ["O", 0.1493, 0.658, 0.9116], ["O", 0.1473, 0.8327, 0.6728]]}, "definitions": "The barrier for holes is the channel's valence edge less the insulator's, and that for electrons is the insulator's conduction edge less the channel's. By our own rule, the glass's valence edge passes over one filled level for every 20 anions, which in oxides usually puts it 0.2 to 0.7 eV under the highest, and with nitrogen can put it further. Its conduction edge passes over up to as many empty levels that are spread over fewer than ten atoms.", "run_times": ["r²SCAN and HSE06 on the channel's crystal (8 atoms): 8 s on 16 vCPUs (Intel Xeon).", "melt, quench and vibrations of the glass with PET-MAD, 6 runs (107 atoms): 1,417 to 2,162 s each on 4 vCPUs (AMD EPYC).", "r²SCAN relaxation of the glass in the DFT code, 6 runs (107 atoms): 285 to 845 s each on 16 vCPUs (Intel Xeon).", "levels of the glass in the DFT code, once with HSE06 and twice with dielectric-dependent PBE0, 6 runs (107 atoms): 449 to 634 s each on 16 vCPUs (Intel Xeon).", "melt and quench of the insulator on the channel with PET-MAD, 10 runs (277 atoms): 744 to 2,026 s each on 16 vCPUs (AMD EPYC).", "r²SCAN relaxation of the stack in the DFT code, 10 runs (373 atoms): 238 to 702 s each on 16 vCPUs (Intel Xeon)."]}